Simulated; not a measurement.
{"formula": "C20H24CdCl2N8", "space_group": "P-1", "property": "orbital make-up of the electronic states", "method": {"name": "r²SCAN+rVV10, with Löwdin's projections of the states", "program": "our DFT code", "known_error": "In our tests on 61 crystals, our DFT code and VASP agreed within 0.05 eV on a centre and 1 point on a share nine times in ten, but another choice of orbitals often changes a share by 10 to 60% of itself, and typically moves a centre by 0.1 eV, or by 0.3 for an early metal's d and 0.7 for a metal's p."}, "notes": ["Our DFT code projects the states on free atoms' orbitals, made orthogonal by Löwdin's method, and our own script averages over energy, so counts and shares are approximate.", "A shell's centre is the mean energy of the middle 80% of its filled states, over all its element's atoms, and its marks are the means around their 10% and 90% points. Its count includes its share of the bonds, so a formally empty shell has one too.", "In our tests against measurement (in arXiv:1505.05245 and arXiv:2007.11150), r²SCAN put the d states of Zn and Cd 1.6 to 3.2 eV too high.", "Energies are from the valence-band top, and states are counted down to −12 eV, or −17 for Cd 4d. A shell may have gaps between its marks, so its centre is a mean and needn't be a level. Weight in a distant band can pull a mark far out, and the centre too.", "The shares of the highest filled and the lowest empty state are means over any states that are degenerate with them. Those within 0.3 eV can differ, since a flatter band nearby can outweigh that state.", "The rest of the states lies in shells that aren't named, such as most elements' outer s, or in no orbital, as between the atoms. Most metals' empty p shells aren't projected on, so their neighbours' counts and shares take in part of that weight.", "The remaining notes are on the crystal's structure and ground state.", "In a crystal of molecules, the gap in r²SCAN+rVV10 was typically 35 to 45% narrower than by G₀W₀ in our tests."], "caution": "Some of these results are doubtful; see the notes after them.", "structure": {"cell": {"a": 7.77, "b": 8.561, "c": 10.309, "alpha": 68.16, "beta": 68.64, "gamma": 63.93}, "sites": [["Cd", "1a", 0, 0, 0], ["C", "2i", 0.0563, 0.5325, 0.7725], ["C", "2i", 0.1374, 0.1226, 0.6559], ["C", "2i", 0.1309, 0.3662, 0.1592], ["C", "2i", 0.1392, 0.2413, 0.0973], ["C", "2i", 0.1991, 0.6796, 0.84], ["C", "2i", 0.2216, 0.5552, 0.7736], ["C", "2i", 0.2308, 0.1936, 0.5175], ["C", "2i", 0.3758, 0.1057, 0.7488], ["C", "2i", 0.402, 0.223, 0.4951], ["C", "2i", 0.4807, 0.1767, 0.6123], ["N", "2i", 0.0205, 0.78, 0.9025], ["N", "2i", 0.2086, 0.0817, 0.7694], ["N", "2i", 0.3006, 0.382, 0.1558], ["N", "2i", 0.3446, 0.8073, 0.4034], ["H", "2i", 0.0038, 0.0965, 0.6782], ["H", "2i", 0.0698, 0.4354, 0.7221], ["H", "2i", 0.1719, 0.2235, 0.4272], ["H", "2i", 0.2811, 0.1571, 0.0458], ["H", "2i", 0.324, 0.701, 0.8444], ["H", "2i", 0.2884, 0.7344, 0.4987], ["H", "2i", 0.2869, 0.5042, 0.1593], ["H", "2i", 0.3686, 0.4741, 0.7258], ["H", "2i", 0.3199, 0.8022, 0.315], ["H", "2i", 0.4308, 0.0669, 0.8432], ["H", "2i", 0.4203, 0.3319, 0.0795], ["H", "2i", 0.4771, 0.2768, 0.3871], ["Cl", "2i", 0.3213, 0.7861, 0.0971]], "relaxed_in": "r²SCAN+rVV10", "starting_structure": "a measured one from the Crystallography Open Database"}, "values": {"filled_shells": {"Cd 4d": {"electrons_per_atom": 10.0, "centre_eV": -7.0, "lower_mark_eV": -7.4, "upper_mark_eV": -5.8}, "C 2p": {"electrons_per_atom": 2.8, "centre_eV": -5.49, "lower_mark_eV": -10.2, "upper_mark_eV": -1.4}, "N 2p": {"electrons_per_atom": 3.9, "centre_eV": -5.1, "lower_mark_eV": -9.6, "upper_mark_eV": -0.8}, "H 1s": {"electrons_per_atom": 0.6, "centre_eV": -6.72, "lower_mark_eV": -10.4, "upper_mark_eV": -3.9}, "Cl 3p": {"electrons_per_atom": 5.7, "centre_eV": -1.93, "lower_mark_eV": -3.1, "upper_mark_eV": -1.4}}, "shares_within_0.3_eV_of_the_valence_band_top_percent": {"C 2p": 53, "N 2p": 43, "Cl 3p": 1, "the rest": 2}, "shares_within_0.3_eV_of_the_conduction_band_bottom_percent": {"C 2p": 69, "N 2p": 24, "H 1s": 1, "the rest": 7}, "shares_of_the_highest_filled_state_percent": {"C 2p": 52, "N 2p": 44, "Cl 3p": 1, "the rest": 2}, "shares_of_the_lowest_empty_state_percent": {"C 2p": 70, "N 2p": 21, "H 1s": 1, "the rest": 8}}, "ground_state": {"method": "r²SCAN+rVV10", "program": "our DFT code", "energy_above_hull_meV_per_atom": 166, "magnetic_order": "none"}, "notes_on_the_results": {"notes": ["What a shell has below the lowest energy that is counted, as in the 2s bands of N, O and F, is left out, so its count can be short. That limit may run through a band here, so the marks and centres of C 2p and H 1s may depend on it.", "The remaining notes are on the crystal's structure and ground state.", "Its volume ends 6% smaller than in the measured structure from which it began. The calculation leaves out thermal and zero-point expansion."]}, "run_times": {"this_property": ["Our DFT code, r²SCAN+rVV10 single point with density of states (55 atoms, 48 k-points, 384-point k-mesh for the density of states): 1.9 min on 16 vCPUs (AMD EPYC)."]}}